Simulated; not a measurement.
{"formula": "NH4In(C2O4)2·2H2O", "space_group": "P6_222", "property": "lattice thermal conductivity", "of": {"temperature_K": 600}, "method": {"name": "the phonons' Boltzmann equation with three-phonon, four-phonon and isotope scattering, and wave-like tunnelling between branches, on forces from r²SCAN+rVV10", "program": "The DFT code, phono3py 4.13 and FourPhonon 1.3, with our own scripts for the force constants", "known_error": "In our tests near 300 K, some in PBEsol, crystals that were too anharmonic for this method or had imaginary modes came out at 0.3 to 4 times the measured value."}, "notes": ["The crystal is taken as perfectly ordered, and any mixing of its elements on one kind of site, as in a solid solution, would usually lower the conductivity, and greatly if their masses differ widely.", "An element's sites are numbered in the order in which the structure lists them.", "Wavevectors q are in the reciprocal axes of the conventional cell.", "The remaining notes are on the crystal's structure and ground state.", "The gap in r²SCAN+rVV10 is typically 20 to 30% too narrow, by our tests."], "caution": "Some of these results are doubtful; see the notes after them.", "structure": {"cell": {"a": 8.958, "c": 11.408}, "sites": [["N", "3a", 0, 0, 0], ["H", "12k", 0.026, 0.1038, 0.281], ["H", "12k", 0.0997, 0.3585, 0.1787], ["In", "3c", 0.5, 0, 0], ["C", "6j", 0.2103, 0.4206, 0.5], ["C", "6j", 0.3099, 0.6198, 0.5], ["O", "6h", 0.2445, 0, 0.5], ["O", "12k", 0.0772, 0.3454, 0.5614], ["O", "12k", 0.2435, 0.5516, 0.7769]], "relaxed_in": "r²SCAN+rVV10", "starting_structure": "a calculated one from the Materials Project"}, "values": {"conductivity_W_per_m_K": null}, "ground_state": {"method": "r²SCAN+rVV10", "program": "dft", "energy_above_hull_meV_per_atom": 42, "magnetic_order": "none"}, "notes_on_the_results": {"notes": ["The conductivity isn't settled, since at 600 K the calculated widths of its phonons are on average 62.1% of their frequencies, counting none as over 100%, and we trust this perturbation theory only up to 8%. Without four-phonon scattering, whose calculated rates are unsure once they are so high, the mean width would be 17.9%. The fitted force constants give no imaginary phonon.", "The solution itself came to 2.17 W/(m K), as a mean over directions. That and the figures below may be far off, and count as no values. In our tests, crystals that were too anharmonic mostly came out at 0.4 to 0.9 times their measured conductivities, but CuI at 4 times. The force constants were fitted to the forces in 24 randomly displaced supercells, with Born charges found by perturbation theory with r²SCAN.", "By direction, the solution came to 2.40 W/(m K) in the plane of a and b, and 1.72 along c.", "The heat capacity is 2.61 MJ/(m³ K). In displacements as large as classical thermal motion's, the cubic forces are 21% of the harmonic ones. The strongest bonds set that figure, which says little of a loosely held atom. Over all the modes, most of which carry little heat, the phonons' widths are on average 62.1% of their frequencies, and would be 17.9% without four-phonon scattering. Four-phonon collisions make 71% of the scattering of those that carry the heat.", "Half of the heat is carried by phonons below 43 cm⁻¹, and nine tenths below 294, in a spectrum that reaches 3634 and whose widest gap runs from 1791 to 3252. Half is carried by free paths of over 0.32 nm, in modes that hold 0.87% of the heat capacity. Half is carried by phonons that are faster than 1.5 km/s, and half by those that live longer than 0.22 ps. These medians follow whichever modes still carry the heat, so more scattering can raise them.", "By frequency, in steps of 100 cm⁻¹ from zero, the shares of the heat are 76, 11, 4, 2, 0, 1 and 1%, with 5% above 700. By branch, counted from the lowest at each wavevector, the first 6 carry 22, 22, 2, 2, 11 and 1%, and the other 210 together 41%.", "These are the 8 modes with the largest shares of the heat on this mesh of 75 wavevectors, each with its number of equivalent wavevectors, its frequency, speed and lifetime, and their joint share: branch 2 at q = (1/5, 0, 1/3), ×12, 27 cm⁻¹, 1.9 km/s, 0.33 ps, 7.2%; branch 1 at q = (2/5, 1/5, 1/3), ×12, 30 cm⁻¹, 1.7 km/s, 0.48 ps, 5.7%; branch 5 at q = (1/5, 0, 0), ×6, 43 cm⁻¹, 4.3 km/s, 0.09 ps, 5.3%; branch 1 at q = (1/5, 0, 0), ×6, 18 cm⁻¹, 2.2 km/s, 0.34 ps, 5.2%; branch 2 at q = (1/5, 1/5, 1/3), ×12, 35 cm⁻¹, 1.6 km/s, 0.37 ps, 5.0%; branch 1 at q = (0, 0, 1/3), ×2, 19 cm⁻¹, 1.5 km/s, 1.2 ps, 4.2%; branch 5 at q = (0, 0, 1/3), ×2, 47 cm⁻¹, 3.5 km/s, 0.23 ps, 4.0%; branch 9 at q = (1/5, 1/5, 0), ×6, 70 cm⁻¹, 1.9 km/s, 0.39 ps, 3.4%. The modes nearest Γ also stand for the longer waves that the mesh misses, so their shares, and those of the lowest frequencies, depend on the mesh. The four-phonon rates are sampled at random, so the lifetime and share of a mode that is scattered mostly that way can be far off.", "It would be 5% higher without four-phonon scattering, the same with one isotope of each element, and the same by relaxation times. Tunnelling between modes gives 99% of it, or 2.2 W/(m K), which is left out of the shares of the heat above. In grains of 100 nm, whose walls scatter every phonon, it is 2.17 W/(m K), or 100% as much. That includes 2.2 W/(m K) of tunnelling, which was calculated again with the walls' scattering added to the modes' widths. Of the heat in those grains, tunnelling aside, half is carried below 43 cm⁻¹ and nine tenths below 294, and the lowest three branches carry 46%. With tunnelling, the conductivity within such a grain is 2.40 W/(m K) along a, 2.40 along b and 1.72 along c. Tunnelling isn't calculated again for the mean values without four-phonon scattering and with one isotope of each element, but is held at 2.2 W/(m K).", "By the fitted force constants, the lowest optical mode at Γ is 34 cm⁻¹, with 60% of its kinetic energy on O (31% on O3 and 23% on O2), 19% on C (10% on C2) and 17% on In; and the lowest mode of the waves that double the cell, at A, is 22 cm⁻¹, moving the atoms mostly perpendicular to c, with 47% of its kinetic energy on O (21% on O2 and 20% on O3), 32% on In and 14% on C. Under 40 cm⁻¹ the fit can be off by tens of cm⁻¹, and can hide a weak instability. A mode can be low because its atoms are heavy, so these shares needn't show which atom is held most loosely.", "At 600 K its phonons are strongly damped. Heat then also shifts their frequencies, which is left out, and can change the value by a third or more. The widths and the four-phonon share may be too high, and the conductivity too low, since the crystal has stiff bonds, with phonons up to 3634 cm⁻¹, and where such bonds swing, as in a molecular ion, this method can overstate four-phonon scattering. Hydrogen's zero-point motion is large, and its effect on the force constants is left out. In our test, r²SCAN gave LiH 1.5 times its measured conductivity, and NaH 3 times a pressed pellet's.", "A separate calculation of its harmonic spectrum, by frozen waves, found no imaginary mode at its own wavevectors."]}, "run_times": {"this_property": ["Drawing of randomly displaced supercells: 7 s on 4 vCPUs (Intel Xeon).", "r²SCAN+rVV10 single point, 28 runs: from 16 s (288 atoms, 2 k-points) to 75 s (360 atoms, 4 k-points) on 16 vCPUs, summing to 16 min.", "r²SCAN DFPT permittivity and Born charges with their ground state (72 atoms, 18 k-points, further k-points of its own for the field's response): 48 s on 16 vCPUs (Intel Xeon).", "phono3py and FourPhonon, phonon Boltzmann transport with three-phonon scattering and randomly sampled four-phonon processes, after a fit of force constants to given forces (72 atoms, 75 three-phonon q-points): 12 min on 16 vCPUs (AMD EPYC).", "Together these used 7.9 vCPU-hours."]}}